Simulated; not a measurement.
{"material": "amorphous SiO₂/largely crystalline HfO₂ with an oxide layer of Ag, at 10.9×10¹⁴ cations/cm²", "family": "thinner and thicker dipole layers between amorphous silica and largely crystalline hafnia", "design": {"dopant": "Ag", "codopant": null, "share": 50, "cations": 12}, "added_cations_1e14_per_cm2": {"Ag": 10.88}, "method": "Learned potentials made this structure. NEP89 quenched the two films, and PET-MAD relaxed them, and then, with every mass set to 25 u, melted the middle of the stack at 5000 K, held it at 3200 K for 4.5 ps, cooled it to 1400 K in 9 ps and then to 100 K, and relaxed it. r²SCAN at 500 eV (PAW, Γ point, dipole correction) then relaxed it for up to 12 steps, towards 0.12 eV/Å. Atoms tagged 0 stayed where the potentials put them, and those tagged 2 moved as one body. The undoped stacks' and crystalline oxides' values were calculated beforehand in the DFT code, with the same PAW files. A threshold shift is the vacuum step of a blank, which is the same stack with a layer of HfO₂, less this stack's. The blank's layer has as many cations as this one. What HSE06 adds to the blank is taken from a blank with eight. No cell was tested for whether bonds still join the silica to the hafnia.", "check_against_measurements": "At this dose the method failed its check. With La, Al and Y, mean shifts from the blank were 0.37 V off, where predicting no shift gives 0.29, though the three came out in the measured order. From the stack with no layer, which wasn't the check's zero, they were 0.20 V off. The measured values were interpolated or scaled from other doses, and the other elements and quantities are unchecked at this one. No measured shift was compared for Ag.", "limits": "There is no silicon channel, gate metal or fixed charge, and the layer was put at the interface by hand. The potentials have no explicit long-range electrostatics. PET-MAD's energies favour large dipoles more than r²SCAN's do, so it probably exaggerates differences between layers. The slab's free faces can set its gap. The melt's height is fixed by an assumed volume for each oxide, which the added thickness mostly repeats.", "note": "This is one small glass. Its step scatters from glass to glass by 0.6 to 1.2 V, depending on the layer, so only the mean of many is a prediction. A state's shares are as the DFT code divides it among the atoms, and another division would give other shares.", "zero_of_the_shifts": "The blank only adds HfO₂ to HfO₂, which should shift nothing, yet its vacuum step lies 0.41 ± 0.05 V from that of the stack with no layer, for an unknown cause. So the zero of these shifts is unsure by about that much, and those from the blank were mostly more negative than the measured ones.", "threshold_shift_of_all_cells_V": {"mean": -1.134, "standard_error": 0.082, "cells": 111, "mean_from_the_stack_with_no_layer": -0.73}, "r2SCAN": {"vacuum_step_hafnia_less_silica_eV": -1.193, "slab_gap_eV": 0.518, "highest_filled_state_shares": {"O": 0.52, "Si": 0.04, "Hf": 0.0, "Ag": 0.44}, "lowest_empty_state_shares": {"O": 0.33, "Si": 0.01, "Hf": 0.02, "Ag": 0.64}, "threshold_shift_V": 0.081, "largest_force_left_eV_per_angstrom": 0.678, "dopants": {"Ag": {"effective_coordination_number": 2.65, "oxygen_bond_angstrom": 2.287, "share_of_its_oxygens_on_Si": 0.42, "share_of_its_oxygens_on_Hf": 0.58}}, "Si_O_Si_bridges": 43, "oxygens_on_one_Si": 9, "O_O_bonds": 0}, "structure_from_the_learned_potentials": {"cell_angstrom": [10.5, 10.5, 30.0], "elements": "O O O Si O Si Si Si O O O O O O Si O Si Si O O O O O O Si O Si O O Si Si Si O Si O O O Si Si O O O O O O O O Si O O O Si O Si O O O O O O Si O Si O Si O Si O Si O Si O O O O O O O Hf O O O O O O Hf Hf Hf O Hf O Hf O O Hf O O O O O O O O O O Hf O O Hf O O O O Hf O Hf Hf O O O O Hf O Hf O O Hf O O O Hf Hf O O Hf Hf Hf Hf O Hf Hf O O Hf Ag Ag Ag Ag O Ag Ag O Ag O Ag O Ag O Ag Ag Ag O", "tags": "101000111111111001111000110001010101111100111011101011100000001001110000112112112122122211111222121211211222112211112222212112211111212222212221111111111111111111", "positions_angstrom": [[6.371, 9.391, 12.801], [4.009, 0.845, 5.986], [0.927, 3.381, 13.088], [4.506, 9.771, 6.101], [3.148, 3.468, 6.454], [2.521, 4.906, 7.05], [2.728, 4.97, 9.892], [9.28, 2.949, 9.46], [4.283, 8.058, 13.886], [6.9, 6.896, 13.571], [6.969, 3.332, 12.687], [4.648, 8.047, 17.936], [1.284, 5.469, 10.378], [3.771, 6.058, 19.277], [5.704, 4.092, 11.856], [4.399, 2.02, 8.346], [7.486, 9.611, 6.292], [3.973, 2.332, 9.87], [1.559, 1.106, 12.146], [3.27, 0.91, 10.224], [4.511, 0.58, 12.308], [7.993, 0.663, 6.151], [10.472, 0.589, 6.536], [8.596, 8.468, 5.878], [5.886, 10.422, 11.627], [4.926, 7.64, 11.686], [9.773, 7.464, 6.434], [3.448, 8.718, 5.39], [9.188, 4.302, 8.564], [2.969, 0.394, 11.706], [3.411, 1.947, 7.049], [5.814, 7.931, 13.21], [0.634, 7.739, 5.545], [0.396, 2.321, 12.002], [2.069, 1.305, 7.707], [2.761, 9.31, 11.93], [2.243, 6.891, 12.398], [4.448, 7.554, 19.4], [0.932, 6.732, 11.363], [8.07, 3.088, 10.491], [2.666, 6.396, 6.342], [0.243, 10.16, 8.931], [8.795, 8.681, 10.178], [2.776, 3.391, 10.148], [10.21, 6.514, 12.368], [9.349, 5.873, 6.361], [5.726, 9.8, 10.117], [3.402, 7.961, 12.504], [0.831, 7.996, 10.362], [8.902, 1.745, 8.43], [5.194, 2.943, 10.76], [9.834, 4.478, 7.075], [6.255, 5.39, 10.911], [7.926, 2.277, 11.861], [0.105, 2.682, 10.41], [1.863, 9.152, 7.23], [10.144, 7.732, 8.011], [6.03, 9.548, 5.52], [9.42, 3.087, 6.27], [0.948, 4.583, 7.224], [9.185, 1.55, 6.829], [3.348, 5.159, 8.407], [5.269, 6.566, 10.396], [7.209, 9.273, 7.855], [2.166, 7.961, 6.116], [4.652, 4.547, 12.933], [10.171, 8.66, 9.392], [9.364, 1.895, 12.51], [1.078, 0.036, 7.591], [4.611, 9.432, 7.699], [5.838, 8.989, 8.653], [5.655, 7.423, 9.042], [4.232, 4.175, 17.051], [8.619, 2.602, 18.758], [1.677, 4.295, 24.558], [3.108, 4.242, 20.695], [6.118, 10.172, 18.772], [4.116, 0.786, 24.608], [7.256, 9.644, 20.357], [3.133, 0.796, 20.92], [1.712, 2.548, 22.601], [10.363, 4.447, 17.03], [1.676, 0.795, 24.554], [6.929, 7.789, 24.558], [2.835, 0.457, 15.805], [5.554, 4.289, 23.084], [0.306, 4.291, 23.082], [8.222, 6.038, 24.182], [5.832, 4.284, 20.973], [1.997, 2.545, 20.504], [0.044, 0.646, 17.21], [7.238, 5.945, 20.325], [2.973, 10.233, 18.633], [4.119, 4.288, 24.608], [5.554, 0.787, 23.086], [9.367, 0.791, 24.61], [6.303, 5.292, 18.69], [1.714, 9.539, 22.6], [8.256, 7.802, 20.749], [9.37, 4.29, 24.608], [8.335, 0.859, 20.642], [5.814, 0.752, 21.03], [9.685, 2.542, 22.792], [0.541, 0.723, 20.793], [3.189, 8.018, 20.428], [8.22, 9.538, 24.184], [9.69, 9.543, 22.794], [4.437, 2.538, 22.795], [9.814, 0.948, 19.06], [0.62, 7.807, 21.012], [6.964, 6.04, 22.599], [9.688, 6.04, 22.789], [8.785, 6.113, 18.897], [4.627, 4.194, 19.161], [8.799, 9.54, 18.963], [9.929, 4.333, 19.134], [8.219, 2.54, 24.185], [4.439, 9.537, 22.792], [6.965, 9.534, 22.601], [6.929, 4.292, 24.555], [1.678, 7.788, 24.552], [1.954, 9.64, 20.428], [1.715, 6.036, 22.596], [4.544, 0.854, 19.418], [0.788, 9.127, 18.836], [4.439, 6.037, 22.792], [0.303, 0.793, 23.085], [3.377, 2.476, 18.95], [0.648, 2.622, 19.036], [0.598, 4.35, 20.931], [1.551, 9.938, 17.048], [7.275, 2.593, 20.49], [9.37, 7.788, 24.605], [8.425, 4.284, 20.645], [0.306, 7.789, 23.08], [5.557, 7.787, 23.085], [2.97, 6.037, 24.18], [2.969, 2.539, 24.183], [4.119, 7.787, 24.609], [2.081, 6.026, 20.535], [2.97, 9.536, 24.182], [6.962, 2.538, 22.602], [6.926, 0.788, 24.555], [9.81, 7.783, 19.446], [6.515, 2.386, 14.774], [0.556, 6.461, 16.709], [0.242, 7.436, 14.226], [4.254, 2.026, 16.347], [3.813, 5.933, 10.557], [0.098, 4.112, 14.936], [4.594, 9.646, 16.535], [1.011, 8.375, 15.986], [6.784, 0.952, 17.031], [5.875, 2.467, 19.047], [6.954, 3.812, 17.062], [7.097, 0.948, 11.62], [2.056, 3.956, 16.986], [0.799, 6.094, 19.036], [1.976, 2.024, 14.595], [4.591, 4.508, 15.002], [8.275, 7.524, 11.879], [5.728, 7.653, 20.483]]}, "structure_after_r2SCAN": {"cell_angstrom": [10.5, 10.5, 30.0], "elements": "O O O Si O Si Si Si O O O O O O Si O Si Si O O O O O O Si O Si O O Si Si Si O Si O O O Si Si O O O O O O O O Si O O O Si O Si O O O O O O Si O Si O Si O Si O Si O Si O O O O O O O Hf O O O O O O Hf Hf Hf O Hf O Hf O O Hf O O O O O O O O O O Hf O O Hf O O O O Hf O Hf Hf O O O O Hf O Hf O O Hf O O O Hf Hf O O Hf Hf Hf Hf O Hf Hf O O Hf Ag Ag Ag Ag O Ag Ag O Ag O Ag O Ag O Ag Ag Ag O", "tags": "101000111111111001111000110001010101111100111011101011100000001001110000112112112122122211111222121211211222112211112222212112211111212222212221111111111111111111", "positions_angstrom": [[6.341, 9.326, 12.819], [4.009, 0.845, 5.986], [0.778, 3.72, 12.834], [4.506, 9.771, 6.101], [3.148, 3.468, 6.454], [2.521, 4.906, 7.05], [2.78, 4.928, 9.894], [9.309, 2.94, 9.44], [4.233, 8.037, 13.836], [6.791, 6.77, 13.554], [7.047, 3.342, 12.635], [3.782, 8.796, 17.141], [1.332, 5.444, 10.297], [3.088, 6.738, 18.509], [5.869, 4.039, 11.67], [4.399, 2.02, 8.346], [7.486, 9.611, 6.292], [4.032, 2.288, 9.872], [1.641, 1.262, 12.17], [3.337, 0.873, 10.247], [4.571, 0.597, 12.311], [7.993, 0.663, 6.151], [10.472, 0.589, 6.536], [8.596, 8.468, 5.878], [5.954, 10.397, 11.64], [4.895, 7.624, 11.654], [9.773, 7.464, 6.434], [3.448, 8.718, 5.39], [9.188, 4.302, 8.564], [2.984, 0.455, 11.757], [3.411, 1.947, 7.049], [5.761, 7.869, 13.165], [0.634, 7.739, 5.545], [0.463, 2.443, 11.935], [2.069, 1.305, 7.707], [2.772, 9.362, 11.949], [2.183, 6.906, 12.34], [3.736, 8.248, 18.617], [0.921, 6.702, 11.254], [8.102, 3.02, 10.475], [2.666, 6.396, 6.342], [0.243, 10.16, 8.931], [8.822, 8.732, 10.181], [2.868, 3.364, 10.208], [10.069, 6.427, 12.071], [9.349, 5.873, 6.361], [5.769, 9.808, 10.121], [3.344, 7.97, 12.469], [0.871, 8.002, 10.291], [8.902, 1.745, 8.43], [5.346, 2.865, 10.638], [9.834, 4.478, 7.075], [6.35, 5.392, 10.798], [8.01, 2.245, 11.875], [0.151, 2.666, 10.317], [1.863, 9.152, 7.23], [10.144, 7.732, 8.011], [6.03, 9.548, 5.52], [9.42, 3.087, 6.27], [0.948, 4.583, 7.224], [9.185, 1.55, 6.829], [3.348, 5.159, 8.407], [5.297, 6.556, 10.372], [7.209, 9.273, 7.855], [2.166, 7.961, 6.116], [4.675, 4.437, 12.628], [10.177, 8.675, 9.372], [9.46, 1.908, 12.494], [1.078, 0.036, 7.591], [4.611, 9.432, 7.699], [5.838, 8.989, 8.653], [5.655, 7.423, 9.042], [3.388, 4.806, 16.384], [7.962, 3.185, 17.911], [1.033, 4.979, 23.793], [2.469, 4.934, 19.974], [5.473, 10.842, 18.01], [3.472, 1.47, 23.843], [6.65, 10.348, 19.596], [2.504, 1.488, 20.242], [1.068, 3.232, 21.836], [9.494, 5.052, 16.328], [1.032, 1.479, 23.789], [6.285, 8.473, 23.794], [2.474, 0.84, 15.108], [4.91, 4.973, 22.32], [-0.339, 4.975, 22.318], [7.578, 6.722, 23.418], [5.213, 4.962, 20.189], [1.337, 3.237, 19.773], [-0.375, 1.304, 16.392], [6.58, 6.646, 19.558], [2.369, 10.906, 17.972], [3.475, 4.972, 23.844], [4.909, 1.471, 22.321], [8.722, 1.475, 23.845], [5.599, 6.029, 17.911], [1.07, 10.223, 21.835], [7.606, 8.515, 19.969], [8.725, 4.974, 23.843], [7.76, 1.546, 19.838], [5.236, 1.433, 20.253], [9.041, 3.226, 22.028], [-0.088, 1.394, 20.011], [2.532, 8.678, 19.71], [7.576, 10.222, 23.419], [9.046, 10.227, 22.03], [3.793, 3.222, 22.03], [9.244, 1.593, 18.28], [-0.032, 8.495, 20.233], [6.32, 6.724, 21.834], [9.044, 6.724, 22.024], [8.111, 6.822, 18.147], [3.962, 4.884, 18.475], [8.156, 10.227, 18.152], [9.302, 5.036, 18.38], [7.575, 3.224, 23.42], [3.794, 10.221, 22.027], [6.321, 10.218, 21.836], [6.284, 4.976, 23.79], [1.034, 8.472, 23.787], [1.329, 10.324, 19.731], [1.07, 6.72, 21.831], [3.869, 1.552, 18.723], [0.148, 9.841, 18.097], [3.795, 6.721, 22.027], [-0.342, 1.477, 22.32], [2.722, 3.15, 18.261], [-0.027, 3.29, 18.303], [-0.033, 5.041, 20.166], [1.074, 10.476, 16.334], [6.634, 3.25, 19.746], [8.726, 8.472, 23.84], [7.772, 4.931, 19.803], [-0.339, 8.473, 22.315], [4.913, 8.471, 22.32], [2.325, 6.721, 23.416], [2.324, 3.223, 23.419], [3.474, 8.471, 23.844], [1.417, 6.709, 19.786], [2.326, 10.22, 23.418], [6.318, 3.222, 21.837], [6.281, 1.472, 23.79], [9.174, 8.472, 18.675], [5.203, 2.395, 14.072], [-0.484, 7.175, 15.852], [-0.454, 8.292, 13.42], [3.173, 2.71, 15.754], [3.864, 5.897, 10.544], [-0.764, 5.07, 14.101], [4.414, 10.548, 16.012], [0.259, 9.055, 15.261], [6.293, 1.995, 16.528], [5.236, 3.154, 18.276], [6.76, 4.836, 16.359], [7.204, 0.873, 11.736], [1.238, 4.958, 16.247], [0.142, 6.757, 18.263], [0.554, 2.6, 14.76], [4.285, 4.944, 14.554], [8.006, 7.413, 11.622], [5.061, 8.299, 19.65]]}, "run_times": ["melt and quench of 2 cells with the learned potential PET-MAD, 64 runs (162 atoms): 2,714 to 6,648 s each on 4 vCPUs (AMD EPYC, Intel Xeon).", "r²SCAN relaxation, 126 runs (162 atoms): 126 to 1,139 s each on 16 vCPUs (AMD EPYC, Intel Xeon).", "HSE06 single point, 3 runs (162 atoms): 479 to 527 s each on 16 vCPUs (AMD EPYC)."]}